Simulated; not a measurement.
{"formula": "CrTiWO6", "space_group": "P4_2nm", "property": "Bader charges", "method": {"name": "r²SCAN+U (U = 1 eV on Cr, 1.4 eV on Ti and 3 eV on W), with Bader's analysis of the density", "program": "our DFT code", "known_error": "In our tests on over 100 crystals, our DFT code's and VASP's mean charges of an element differed by 0.01 e in the median, and by about 0.3 e at most, in perchlorates, where our DFT code's match a calculation with all the electrons."}, "notes": ["A Bader charge is not an oxidation state: in a salt it's usually smaller, and in an alloy it also counts how the atoms share the space.", "Our own script averages the atoms' charges, and gives any maximum of the density on a bond between two like atoms of a non-metal or metalloid to those atoms.", "The values leave out spin–orbit coupling.", "The remaining notes are on the crystal's structure and ground state.", "The gap in r²SCAN+U may be too narrow, but a U on Mo or W can also open a gap in a crystal that is really a metal.", "The magnetic orders were compared without spin–orbit coupling, which is strong on W, and can change which is lowest.", "r²SCAN+U can choose the wrong magnetic order, or give one to a crystal that really has none."], "values": {"mean_charges_e": {"Cr": 1.93, "Ti": 2.42, "W": 2.92, "O": -1.21}, "mean_basin_volumes_Å3": {"Cr": 7.7, "Ti": 6.9, "W": 9.7, "O": 11.9}}, "structure": {"cell": {"a": 4.573, "c": 9.117}, "sites": [["Cr", "2a", 0, 0, 0], ["Ti", "2a", 0, 0, 0.3384], ["W", "2a", 0, 0, 0.6665], ["O", "4c", 0.196, 0.196, 0.4956], ["O", "4c", 0.1961, 0.1961, 0.833], ["O", "4c", 0.2016, 0.2016, 0.167]], "relaxed_in": "r²SCAN+U (U = 1 eV on Cr, 1.4 eV on Ti and 3 eV on W)", "starting_structure": "a calculated one from the Alexandria database"}, "ground_state": {"method": "r²SCAN+U", "program": "our DFT code", "energy_above_hull_meV_per_atom": 6, "magnetic_order": "ferromagnetic"}, "run_times": {"this_property": ["Our DFT code, r²SCAN+U single point with Bader charges (18 atoms, 196 k-points, spin-polarised): 74 s on 4 vCPUs (AMD EPYC)."]}}